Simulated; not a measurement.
{"formula": "C4H3BrO4", "space_group": "P-1", "property": "relaxed structure and formation energy", "method": {"name": "r²SCAN+rVV10", "program": "dft", "known_error": "On molecular and organic crystals with hydrogen in our tests, none with a Hubbard U, it put 14 formation energies 0.1 eV per atom below their measured enthalpies, and made volumes 5% too small, on average. Its competing phases and elements may have used any of our builds. Put on one zero, their energies agreed within 0.13 meV per atom in nine of ten, but about one magnetic run in fifty ended in another state."}, "notes": ["The hull is built from a list of measured and predicted phases of these elements, in the same method. Most of those were relaxed by a learned potential and then loosely by DFT, which in a few left the potential's cell as it was.", "The formation energy leaves out zero-point energy, which matters with so much hydrogen.", "The cohesive energy is relative to free atoms, and not to free molecules.", "An organic compound can lie far above the hull and still keep, since its bonds change only over high barriers.", "The groups are judged by their atoms' distances, and leave out bonds to metals.", "A label such as C1 counts that element's sites, in the structure's order.", "The formation energy is relative to graphite, H₂ molecules, O₂ molecules and solid Br₂.", "Another structure of this formula may hold other molecules, as an isomer does, and then isn't a form of the same compound.", "In a crystal of molecules, the gap in r²SCAN+rVV10 was typically 35 to 45% narrower than by G₀W₀ in our tests."], "values": {"formation_energy_eV_per_atom": -0.664, "energy_above_hull_meV_per_atom": 200, "cohesive_energy_eV_per_atom": 4.89, "band_gap_eV": 2.99, "gap_is_direct": false, "least_direct_gap_eV": 3.01, "density_g_per_cm3": 2.36, "volume_Å3_per_atom": 11.42, "magnetic_order": "none", "covalent_groups_of_non_metals_per_formula_unit": {"C4H3BrO4": 1}, "dimensions_of_bonding": 0, "is_polar": false, "nearest_neighbours_Å": {"H–O": 1.0, "C–H": 1.08, "C–O": 1.23, "C–C": 1.34, "C–Br": 1.87}, "neighbours": {"C1": "2 C at 1.34 and 1.50 Å (120° apart) and 1 Br at 1.87 Å", "C2, C4, C5 and C8": "2 O at 1.23 to 1.32 Å (124 to 125° apart) and 1 C at 1.47 to 1.50 Å", "C3 and C7": "1 H at 1.08 Å and 2 C at 1.34 to 1.47 Å (C–C–C 127°)", "C6": "2 C at 1.34 and 1.50 Å (120° apart) and 1 Br at 1.87 Å", "H1, H3, H4 and H5": "1 O at 1.00 to 1.02 Å, facing 1 O at 1.50 to 1.70 Å (O–H···O 171 to 177°)", "H2 and H6": "1 C at 1.08 Å", "O1, O5, O7 and O8": "1 H at 1.00 to 1.02 Å and 1 C at 1.30 to 1.32 Å", "O2, O3, O4 and O6": "1 C at 1.23 Å", "Br1 and Br2": "1 C at 1.87 Å"}, "lowest_mixture_of_other_formulas": [{"formula": "(H3O)Br", "space_group": "R3m", "share_of_atoms": 0.417, "formation_energy_eV_per_atom": -0.827, "structure_is_from": "the Materials Project"}, {"formula": "CO2", "space_group": "Pa-3", "share_of_atoms": 0.375, "formation_energy_eV_per_atom": -1.384, "structure_is_from": "the Materials Project"}, {"formula": "C", "share_of_atoms": 0.208}], "energy_above_that_mixture_meV_per_atom": 200}, "measured": ["Measured at 299 K: a = 7.829 Å, b = 8.379 Å, c = 10.244 Å, α = 69.57°, β = 70.38° and γ = 79.96° (Fischer, Acta Crystallographica E, 2006; COD 2210389). The relaxed volume is 7.4% smaller. In the measured cell, the relaxed fractional coordinates put every atom but H within 0.16 Å of its measured place, and every H within 0.27 Å. A measured place of H is often rough, above all where it was found with X-rays, which hardly see H and put it too near the atom that it is bonded to.", "Measured: volume 12.33 Å³/atom (299 K, diffraction)."], "structure": {"cell": {"a": 7.686, "b": 8.119, "c": 10.082, "alpha": 69.68, "beta": 69.28, "gamma": 77.23}, "sites": [["C", "2i", 0.0066, 0.1631, 0.1383], ["C", "2i", 0.1154, 0.808, 0.9572], ["C", "2i", 0.1527, 0.2557, 0.0897], ["C", "2i", 0.2808, 0.2474, 0.1708], ["C", "2i", 0.3524, 0.7423, 0.2433], ["C", "2i", 0.3488, 0.675, 0.5074], ["C", "2i", 0.42, 0.7472, 0.3607], ["C", "2i", 0.4337, 0.6989, 0.6119], ["H", "2i", 0.1663, 0.654, 0.1359], ["H", "2i", 0.1776, 0.3509, 0.9802], ["H", "2i", 0.3491, 0.8777, 0.0454], ["H", "2i", 0.3776, 0.1811, 0.3856], ["H", "2i", 0.4879, 0.3592, 0.1515], ["H", "2i", 0.4644, 0.175, 0.6769], ["O", "2i", 0.0896, 0.6639, 0.0685], ["O", "2i", 0.2261, 0.9115, 0.9314], ["O", "2i", 0.2677, 0.1541, 0.2988], ["O", "2i", 0.2563, 0.6316, 0.2561], ["O", "2i", 0.41, 0.3559, 0.0912], ["O", "2i", 0.3848, 0.6249, 0.7461], ["O", "2i", 0.4086, 0.8717, 0.1213], ["O", "2i", 0.4363, 0.1953, 0.4569], ["Br", "2i", 0.0639, 0.0106, 0.6793], ["Br", "2i", 0.143, 0.5456, 0.598]], "relaxed_in": "r²SCAN+rVV10", "before_relaxation": {"source": "a measured one from the Crystallography Open Database", "space_group": "P-1", "cell": {"a": 7.829, "b": 8.379, "c": 10.244, "alpha": 69.57, "beta": 70.38, "gamma": 79.96}, "sites": [["C", "2i", 0.002, 0.1693, 0.1324], ["C", "2i", 0.1154, 0.8058, 0.9637], ["C", "2i", 0.1428, 0.2623, 0.0884], ["C", "2i", 0.2681, 0.2563, 0.1701], ["C", "2i", 0.3514, 0.7514, 0.248], ["C", "2i", 0.3569, 0.6816, 0.5055], ["C", "2i", 0.4219, 0.7552, 0.3632], ["C", "2i", 0.4442, 0.7002, 0.6086], ["H", "2i", 0.1474, 0.6655, 0.1253], ["H", "2i", 0.1704, 0.3463, 0.9932], ["H", "2i", 0.3624, 0.872, 0.0675], ["H", "2i", 0.3744, 0.1994, 0.3989], ["H", "2i", 0.4591, 0.3568, 0.1455], ["H", "2i", 0.4727, 0.1834, 0.6623], ["O", "2i", 0.082, 0.6726, 0.0752], ["O", "2i", 0.2273, 0.9053, 0.9363], ["O", "2i", 0.2508, 0.1664, 0.2956], ["O", "2i", 0.2533, 0.6438, 0.2636], ["O", "2i", 0.3966, 0.3592, 0.0946], ["O", "2i", 0.3979, 0.6258, 0.7387], ["O", "2i", 0.4082, 0.8746, 0.1279], ["O", "2i", 0.4272, 0.1969, 0.4566], ["Br", "2i", 0.0689, 0.0025, 0.6894], ["Br", "2i", 0.1554, 0.5503, 0.5952]]}}, "notes_on_the_results": {"notes": ["DFT reaches this structure both by itself and after a learned potential has taken the relaxation's first steps. No distortion of lower symmetry was looked for, except any that an order of spins or orbitals brings, so the crystal may be unstable against one.", "Its volume ends 7% smaller than in the measured structure from which it began. The calculation leaves out thermal and zero-point expansion.", "The strongest bonds, judged by their lengths, form separate C₄H₃O₄Br groups, and the shortest contact between those is H–O at 1.50 Å. Between atoms other than H it is O–O at 2.52 Å.", "Another structure of this formula, a measured one (COD 2223249) in space group P2_1/c, lies 9 meV per atom above the crystal.", "The relaxed crystal is itself among the listed phases, and the Materials Project or the COD lists a sample in its space group.", "No moments survive from a start with parallel spins.", "The band gap is indirect, from the zone-boundary point k = (0, 0.5, 0) to a point near k = (0.27, −0.36, 0.37). At their nearest, the two edges' k-points lie 0.28 Å⁻¹ apart. The least direct gap lies at the zone-boundary point k = (0, 0.5, 0). Here k is in the reciprocal axes of the conventional cell."]}, "run_times": {"relaxation_and_ground_state": ["The learned potential PET-MAD, first guess at the structure, which DFT may not use (48 atoms): 59 s on 4 vCPUs (AMD EPYC).", "r²SCAN+rVV10 single point, 2 runs (48 atoms, 18 k-points, spin-polarised): 12 to 21 s each on 16 vCPUs (Intel Xeon).", "r²SCAN+rVV10 relaxation, 4 runs (48 atoms): from 10 s (12 k-points, 7 steps) to 57 s (96 k-points, 2 steps) on 16 vCPUs, summing to 1.9 min.", "r²SCAN+rVV10 relaxation (48 atoms, 18 k-points, 2 steps): 21 s on 4 vCPUs (AMD EPYC 9R45).", "r²SCAN+rVV10 single point with band energies, 2 runs (48 atoms, 18 k-points): 3 s (bands at 60 k-points) and 3 s (bands at 94 k-points) on one H100 GPU.", "r²SCAN+rVV10 single point with band energies (48 atoms, 18 k-points, bands at 15 k-points): 34 s on 16 vCPUs (Intel Xeon).", "Together these used 54 vCPU-minutes and 6 s of an H100."]}}